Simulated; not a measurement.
{"formula": "AsP", "space_group": "R-3m", "property": "lattice thermal conductivity", "of": {"temperature_K": 600}, "method": {"name": "the phonons' Boltzmann equation with three-phonon, four-phonon and isotope scattering but none by electrons, and wave-like tunnelling between branches, on forces from r²SCAN+rVV10", "program": "The DFT code, phono3py 4.13 and FourPhonon 1.3, with our own scripts for the force constants", "known_error": "In our test on six metals, against the lattice's part in published calculations that have the electrons' scattering, three came within 15% and three were about 2 to 4 times too high, and four carbides and nitrides that we checked for their high values were 4 to 9 times too high."}, "notes": ["The conductivity is a mean over directions, for the perfect lattice as it is at 0 K, whether or not that survives to this temperature.", "The force constants were fitted to the forces in 108 randomly displaced supercells, without the long-range forces of Born charges, which need a gap.", "Across weak bonds the value is the least sure: in three layered crystals, other random supercells moved it by 11 to 24%, and the ratio of the best direction to the worst by up to 37%.", "The strongest bonds set the cubic forces' share, which says little of a loosely held atom.", "The carriers' medians are weighted by the heat that each mode carries, and that of the free path needn't be the product of the other two. These medians follow whichever modes still carry the heat, so more scattering can raise them.", "The carriers' speed along a direction is only its part that way, and the figures that name no direction are of the mean.", "Branches are counted from the lowest at each wavevector.", "The phonons' mesh has 3,969 wavevectors, and a listed mode's share of the heat is that of all its equivalent wavevectors together. The modes nearest Γ also stand for the longer waves that the mesh misses, so their shares, and those of the lowest frequencies, depend on the mesh. The four-phonon rates are sampled at random, so the lifetime and share of a mode that is scattered mostly that way can be far off.", "Tunnelling between branches is in the conductivity, and is left out of the shares of the heat and of the medians.", "The grains' walls are taken to scatter every phonon. The values by axis within one grain include tunnelling.", "The heat capacity and the diffusivity too are the vibrations' alone.", "The supercells' electrons are smeared by 0.2 eV, which weakens any anomaly that comes from the Fermi surface.", "Wavevectors q are in the reciprocal axes of the conventional cell."], "caution": "Some of these results are doubtful; see the notes after them.", "values": {"conductivity_W_per_m_K": 8.5, "conductivity_by_axis_W_per_m_K": {"a": 12, "b": 12, "c": 0.64}, "isotopically_pure_conductivity_W_per_m_K": 8.5, "conductivity_in_100_nm_grains_W_per_m_K": 6.4, "conductivity_by_axis_within_one_100_nm_grain_W_per_m_K": {"a": 9.5, "b": 9.5, "c": 0.38}, "frequency_below_which_heat_is_carried_in_100_nm_grains_cm-1": {"50%": 98, "90%": 148}, "percent_of_heat_by_the_lowest_three_branches_in_100_nm_grains": 66, "lattice_thermal_diffusivity_mm2_per_s": 4.3, "isochoric_heat_capacity_MJ_per_m3_K": 1.98, "heat_carriers": {"median_free_path_nm": 24, "median_speed_km_per_s": 2.6, "median_lifetime_ps": 7.6, "percent_of_heat_capacity_that_carries_half_the_heat": 4.0}, "heat_carriers_along_the_best_direction": {"median_speed_km_per_s": 2.2, "median_lifetime_ps": 7.6, "percent_of_heat_capacity_that_carries_half_the_heat": 2.7}, "heat_carriers_along_the_worst_direction": {"median_speed_km_per_s": 0.98, "median_lifetime_ps": 32, "percent_of_heat_capacity_that_carries_half_the_heat": 0.09}, "frequency_below_which_heat_is_carried_cm-1": {"50%": 88, "90%": 140}, "percent_of_heat_by_frequency_cm-1": {"0 to 50": 22, "50 to 100": 36, "100 to 150": 34, "150 to 200": 1, "200 to 250": 0, "250 to 300": 2, "over 300": 5}, "percent_of_heat_by_branch": {"1": 19, "2": 20, "3": 31, "4": 6, "5": 12, "6": 5, "7 to 12": 6}, "modes_that_carry_the_most_heat": [{"branch": 3, "at": "q = (1/21, 0, 0)", "equivalent_wavevectors": 6, "frequency_cm-1": 31, "speed_km_per_s": 6.0, "lifetime_ps": 36, "percent_of_heat": 2.3}, {"branch": 3, "at": "q = (0, 1/21, 1/3)", "equivalent_wavevectors": 6, "frequency_cm-1": 31, "speed_km_per_s": 5.7, "lifetime_ps": 41, "percent_of_heat": 2.1}, {"branch": 2, "at": "q = (1/21, 0, 0)", "equivalent_wavevectors": 6, "frequency_cm-1": 20, "speed_km_per_s": 3.8, "lifetime_ps": 45, "percent_of_heat": 1.2}, {"branch": 3, "at": "q = (1/21, 0, 1/3)", "equivalent_wavevectors": 6, "frequency_cm-1": 34, "speed_km_per_s": 5.8, "lifetime_ps": 21, "percent_of_heat": 1.1}, {"branch": 3, "at": "q = (1/21, 1/21, 1/3)", "equivalent_wavevectors": 12, "frequency_cm-1": 54, "speed_km_per_s": 5.6, "lifetime_ps": 12, "percent_of_heat": 1.0}, {"branch": 2, "at": "q = (1/21, 0, 1/3)", "equivalent_wavevectors": 6, "frequency_cm-1": 19, "speed_km_per_s": 3.5, "lifetime_ps": 48, "percent_of_heat": 0.9}, {"branch": 3, "at": "q = (0, 1/21, 2/3)", "equivalent_wavevectors": 6, "frequency_cm-1": 33, "speed_km_per_s": 5.1, "lifetime_ps": 26, "percent_of_heat": 0.9}, {"branch": 3, "at": "q = (1/21, 1/21, 2/3)", "equivalent_wavevectors": 12, "frequency_cm-1": 56, "speed_km_per_s": 5.3, "lifetime_ps": 11, "percent_of_heat": 0.7}], "heat_capacity_weighted_anharmonic_linewidth_percent_of_frequency": 1.5, "cubic_forces_at_classical_thermal_displacements_percent_of_harmonic": 24, "four_phonon_percent_of_heat_carrying_phonons_scattering": 25, "tunnelling_percent_of_conductivity": 1}, "structure": {"cell": {"a": 3.534, "c": 22.62}, "sites": [["As", "6c", 0, 0, 0.0962], ["P", "6c", 0, 0, 0.3743]], "relaxed_in": "r²SCAN+rVV10", "starting_structure": "a calculated one from the Alexandria database"}, "ground_state": {"method": "r²SCAN+rVV10", "program": "dft", "energy_above_hull_meV_per_atom": 47, "magnetic_order": "none"}, "notes_on_the_results": {"notes": ["In r²SCAN+rVV10 the crystal has no gap, or one of under 0.1 eV. Heat that electrons carry, which is most of a good metal's, is left out, and so is their scattering of phonons. In our test, InAs, InSb and black phosphorus, whose calculated gaps are under 0.1 eV, came within 13% of their measured conductivities. Cu, TiC and θ-TaN came within 15% of the lattice's part in published calculations that have that scattering, but W was 4 times as high. Al was about 2 to 3.5 times as high as published even without it. TiN, HfN, TaC and NbC, which were checked for their high values, were 4 to 9 times as high as published lattice parts.", "The conductivity would be 55% higher without four-phonon scattering, and 10% lower in the relaxation-time approximation. The rise without four-phonon scattering is more than those collisions' share suggests, partly since it rests on modes with little other scattering, which are sampled coarsely.", "Our own correction for the longest sound waves, which phono3py's mesh samples poorly, gives 4% of the conductivity.", "By the fitted force constants, the lowest optical mode at Γ is 89 cm⁻¹, moving the atoms mostly perpendicular to c, with 72% of its kinetic energy on As and 28% on P; and the lowest mode of the waves that double the cell, at q = (0, 0, 3/2), is 24 cm⁻¹, moving the atoms mostly perpendicular to c, with 70% of its kinetic energy on As and 30% on P. Under 40 cm⁻¹ the fit can be off by tens of cm⁻¹, and can hide a weak instability. A mode can be low because its atoms are heavy, so these shares needn't show which atom is held most loosely.", "A separate calculation of its harmonic spectrum, by frozen waves, found no imaginary mode at its own wavevectors.", "The remaining notes are on the crystal's structure and ground state.", "Another structure of this formula, one from the Materials Project in space group C2/m, lies 22 meV per atom below the crystal."]}, "run_times": {"this_property": ["Drawing of randomly displaced supercells: 1 s on 4 vCPUs (Intel Xeon).", "r²SCAN+rVV10 single point, 112 runs: from 5 s (20 atoms, 36 k-points) to 2.1 min (32 atoms, 72 k-points) on 16 vCPUs, summing to 32 min.", "phono3py and FourPhonon, phonon Boltzmann transport with three-phonon scattering and randomly sampled four-phonon processes, after a fit of force constants to given forces (4 atoms, 3,969 three-phonon q-points): 5.2 min on 16 vCPUs (AMD EPYC).", "Together these used 9.9 vCPU-hours."]}}